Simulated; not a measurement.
{"formula": "NiInPuO6", "space_group": "P-31c", "property": "magnetic ordering temperature, exchange couplings and magnons", "method": {"name": "r²SCAN+U (U = 2.4 eV on Ni and 1 eV on Pu) fit to collinear orders' energies, with a classical Monte Carlo", "program": "The DFT code and UppASD 6.0.2", "known_error": "On oxides and fluorides with a U it was mostly too low, and came within a quarter of the measured ordering temperature for 7 of 9 in our first test but only 1 of 11 in a second, where it gave 0.1 to 2 times the measured one, and it was far too high for a ferromagnetic iodide."}, "notes": ["The couplings are from the energies of collinear orders, with the relaxed crystal held. 15 runs were made, in cells of up to 36 atoms. The k-meshes have 24 to 48 points.", "The Curie–Weiss temperature is much rougher than an ordering temperature, and can have the wrong sign where couplings compete.", "With a U the couplings and magnons may still be too strong. Classical spins order too low, which can hide that in the temperature.", "The remaining notes are on the crystal's structure and ground state.", "In our tests on oxides, the gap in r²SCAN with a U missed measured ones by 0.5 eV on average, and was about as often too wide as too narrow.", "With spin–orbit coupling a gap in r²SCAN+U is usually too narrow, so it needn't be nearer the real one than the gap without.", "r²SCAN+U can choose the wrong magnetic order, or give one to a crystal that really has none."], "caution": "The crystal's structure or ground state is in some doubt; see the notes after the results.", "values": {"neel_temperature_K": null}, "structure": {"cell": {"a": 5.182, "c": 9.406}, "sites": [["Ni", "2c", "1/3", "2/3", 0.25], ["In", "2b", 0, 0, 0], ["Pu", "2d", "2/3", "1/3", 0.25], ["O", "12i", 0.0068, 0.3477, 0.6322]], "relaxed_in": "r²SCAN+U (U = 2.4 eV on Ni and 1 eV on Pu)", "starting_structure": "a calculated one from the Alexandria database"}, "ground_state": {"method": "r²SCAN+U", "program": "dft", "energy_above_hull_meV_per_atom": 138, "magnetic_order": "antiferromagnetic"}, "notes_on_the_results": {"notes": ["Because of the f moments of Pu, none of the figures below is given as a value.", "They are fitted to E = −Σ J e·e over pairs of unit vectors, so a positive J favours parallel spins. There are 8 couplings, out to 7.0 Å, which take in those of longer bonds. Of the couplings, 1 is too small to tell from none, and taken as none. The fit has no separate term for one bond within that reach, at 7.00 Å, so its coupling is either missing or taken in by others. The fit misses the energies by 0.04 meV per spin, where those energies span 10 meV per spin. The spins are Ni 1.7 and Pu 1.3 μB, as their shares of the net moment when all are parallel. Spin–orbit coupling is left out, and the functional describes the f moments of Pu badly, so what follows may be far from the truth.", "The chief couplings in meV, each with the first atom's number of such neighbours and how their spins lie: Ni–Pu −2.80 (3 at 2.99 Å, opposed), +0.26 (2 at 4.70 Å, parallel), +0.55 (3 at 5.98 Å, opposed), +0.48 (6 at 7.00 Å, parallel); Ni–Ni +0.58 (6 at 5.18 Å, parallel), −0.04 (6 at 5.57 Å, opposed); Pu–Pu +0.28 (6 at 5.18 Å, parallel).", "All of one atom's couplings add up to: Ni +13.8, Pu +11.8 meV. In such a sum each counts as positive where it favours this order. In the model, parallel spins lie 6.9 meV per spin above this order, with the structure held.", "In the model this order is stable against every small turn, so no spiral, canting or other order lies lower.", "In a classical Monte Carlo (UppASD) it orders at 37 K, against 50 K in mean field. The Curie–Weiss temperature is −2.3 K for these classical spins.", "Magnons, by UppASD's linear spin-wave theory without anisotropy: their band is 22 meV wide, and long waves travel at 4.7 km/s.", "With the same couplings, quantum spins that all had one S would have mean-field and Curie–Weiss temperatures (S + 1)/S times as large as these classical ones. But the model's moments differ in size, and if the real spins do too, no such factor holds.", "The remaining notes are on the crystal's structure and ground state.", "The ground state's moments on plutonium are the spins alone, without the orbital moments that spin–orbit coupling brings. The real moments on plutonium, and their order, may be quite different, or they may vanish."]}, "run_times": {"this_property": ["r²SCAN+U single point, 6 runs (18 atoms, 48 k-points, spin-polarised): 27 to 73 s each on 4 vCPUs, summing to 5.3 min.", "r²SCAN+U single point, 9 runs (36 atoms, 24 k-points, spin-polarised): 12 to 62 s each on 16 vCPUs, summing to 5.1 min.", "UppASD, classical Heisenberg Monte Carlo temperature scan with the model's ground state and spin waves (4 spins and 46 couplings per cell, supercells of some thousands of spins): 12 s on 16 vCPUs (Intel Xeon).", "Together these used 1.8 vCPU-hours."]}}